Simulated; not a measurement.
{"formula": "NaBeAs", "space_group": "P6_3/mmc", "property": "refractive index and optical absorption", "method": {"name": "r²SCAN by independent particles, moved to HSE06's gap, without excitons, local fields, phonons or spin–orbit coupling", "program": "our DFT code", "known_error": "In our tests on 54 crystals with direct gaps over 1.2 eV, it missed the refractive index measured below the gap by 3% on average, while Abbe numbers were about a quarter too high, and absorption near the edge was often only half the measured."}, "notes": ["The onsets share the error of HSE06's gap. In our tests on 150 semiconductors to which it gave 1 to 4 eV, HSE06 missed the measured gap by 0.3 eV on average, and was up to about 1 eV too narrow in ionic ones.", "The remaining notes are on the crystal's structure and ground state.", "The gap in r²SCAN is typically 20 to 30% too narrow, by our tests."], "caution": "Some of these results are doubtful; see the notes after them.", "structure": {"cell": {"a": 3.814, "c": 8.888}, "sites": [["Na", "2a", 0, 0, 0], ["Be", "2c", "1/3", "2/3", 0.25], ["As", "2d", "1/3", "2/3", 0.75]], "relaxed_in": "r²SCAN", "starting_structure": "a measured one from the Crystallography Open Database"}, "values": {"refractive_index_at_long_wavelengths": 2.67, "electronic_permittivity": 7.14, "refractive_index_at_589_nm": 3.11, "refractive_index_at_589_nm_by_polarisation": {"across c": 3.23, "along c": 2.85}, "birefringence_at_long_wavelengths": 0.307, "birefringence_at_589_nm": 0.381, "abbe_number": null, "onset_of_direct_absorption_at_1_per_μm_eV": 2.57, "onset_above_band_gap_eV": 0.58, "onset_of_direct_absorption_at_10_per_μm_eV": 2.65, "direct_absorption_at_589_nm_per_μm": 0, "efficiency_of_an_ideal_solar_cell_0.5_μm_thick_by_direct_absorption_percent": 12.3}, "ground_state": {"method": "r²SCAN", "program": "our DFT code", "energy_above_hull_meV_per_atom": 0, "magnetic_order": "none"}, "notes_on_the_results": {"notes": ["Every transition is moved up by 0.19 eV, which makes the least direct gap 2.17 eV, as in HSE06. The band gap in HSE06 is 1.98 eV, and without phonons nothing is absorbed between the two.", "The transition across r²SCAN's least direct gap, at Γ, is allowed: its Kane energy 2|p|²/m is 2.56 eV, as a mean over polarisations (3.8 across c and 0.00 along c). That is summed over the 2 transitions within about 0.03 eV of the lowest.", "Direct absorption that is under 1 per μm, but can still matter in a thick piece, begins at the least direct gap of 2.17 eV.", "Some polarisation reaches 1 per μm at 2.33 eV, and at 2.58 eV all of them do, a spread of 0.25 eV. By axis, it is first reached at 2.33 eV across c and 2.58 eV along c.", "Up to 9 eV, the mean ε₂, smoothed, has peaks of 9.7 at 2.9 eV and 19 at 5.5 eV.", "The mean index rises by 0.7466 from 656 to 486 nm, for an Abbe number of 2.8, which doesn't count, since the crystal absorbs at or near those wavelengths.", "Sunlight (AM1.5G) offers 15.0 mA/cm² above the band gap of 1.98 eV, of which a film 500 nm thick on a mirror, with no reflection at its front, absorbs 8.0 by direct transitions. With only the radiative loss of a perfect absorber with that gap, a film's efficiency would be 12.3%.", "Spin–orbit coupling, which is left out, narrows the band gap by 0.09 eV, and may move the onsets by as much. The absorption at 589 nm could then be much stronger.", "The remaining notes are on the crystal's structure and ground state.", "An estimate puts this formula's other structure higher. It rests on a stored DFT result in VASP's r²SCAN, shifted by a fit to the scale of our DFT code's r²SCAN. Only the shift depends on a structure that a learned potential relaxed."]}, "run_times": {"this_property": ["Our DFT code, HSE06 single point with band energies (6 atoms, 108 k-points, bands at 8 k-points): 13 s on 16 vCPUs (AMD EPYC).", "Our DFT code, r²SCAN single point with independent-particle optics, 2 runs (6 atoms, 256 k-points): 6 s (1 k-point for the optics, 11 empty bands) and 86 s (23 empty bands) on 4 vCPUs (AMD EPYC).", "Together these used 9.6 vCPU-minutes."]}}